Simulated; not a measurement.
{"material": "amorphous Hf₀.₈Ti₀.₂O₂ on monolayer MoS₂", "family": "amorphous insulators on monolayer channels", "design": {"channel": "MoS2", "host": "Hf", "guest": "Ti", "share": 0.2, "nitrogen": 0}, "what": "one periodic stack of amorphous Hf₀.₈Ti₀.₂O₂ and monolayer MoS₂, with two interfaces", "formula": "Hf28Mo12Ti7H8O74S24", "method": "A stack is periodic, with one perfect trigonal prismatic sheet of 12 formula units between the two faces of a film of the insulator. The film was melted and quenched alone by the learned potential PET-MAD, with every mass set to 25 u, and four hydrogens on each face, which extra anions balance (two H₂O in an oxide). Restraints kept it within 21 Å, the anions apart, and each hydrogen on an anion near its face. That potential, with D3's dispersion, laid the sheet on the film and set the stack's height. Then r²SCAN+rVV10 relaxed its atoms for up to about eight steps at Γ, and r²SCAN at one other k-point lined up the sheet and the film's middle by the potentials at their atoms. The insulator's edges are medians over 6 cells of the glass alone, which PET-MAD quenched and r²SCAN relaxed. They are from PBE0 with 1/ε∞ of exact exchange, in one snapshot of PET-MAD's zero-point and 300 K vibrations. The sheet is cut from the 2H crystal, as r²SCAN+rVV10 relaxes that. Its edges are the free sheet's in HSE06, each moved as spin–orbit coupling moves r²SCAN's. The code is our DFT code, but for the crystal, the spin–orbit shifts and the glass's ε∞, which are VASP's.", "check_against_measurements": {"summary": "This method failed its check, against 20 barriers for holes by photoemission on MoS₂ and WS₂ of one or more layers. A change of insulator was 1.31 eV off (root mean square), where 0.5 was allowed and predicting no change gives 1.28. The values were 1.0 eV off, and the worst, one each of TiO₂ and ZnO, 2.5 eV. Three changes of channel on silica were 0.95 eV off, against 0.57. Six conduction edges by internal photoemission were from 0.4 eV too low to 1.4 eV too high. These figures are from before hydrogen was tethered to the anions in the melt. The channel's gap, which the barrier for electrons subtracts, is unchecked, as are the density, the permittivity and the bonds.", "properties": {}}, "caveats": ["The barriers rest on the dipoles of the film's faces, which the potential and the assumed amount of hydrogen set, and the standard errors leave that out. The potential feels no long-range field, and nothing keeps a film unpolarised. So a stack's barriers are for the film's middle, between faces whose own can differ by 2 eV. An insulator that is grown on a sheet may meet it quite differently, and its screening of the sheet's gap isn't included.", "A stack has a gap if r²SCAN gives it over 0.3 eV at its one k-point. The others are averaged in, and the mean is unsound if they are the majority.", "By our own rule, a cell is partly crystallised if its cations' strongest Bragg peak is over half a perfect crystal's. Glassy ones have 0.15 to 0.4 of it, and some lie between.", "The hybrid's gaps of these glasses can miss those of real films by about 2 eV either way. Silica's is 9.9 eV against a measured 8.9 (Afanas'ev and Stesmans, 2000).", "The quick quench leaves defects in some films, such as molecules of water, or silicon with under four anions."], "against_photoemission": "This very pair wasn't compared. In the check's HfO₂ on multilayer MoS₂, the barrier for holes is 0.19 eV above the median of 2 series of measurements (whose values span 0.2 eV). This design may miss by another amount.", "this_stack": {"electron_barrier_ev": 1.696, "hole_barrier_ev": 1.809, "r2scan_gap_at_one_k_point_ev": 2.108}, "mean_of_all_stacks": {"electron_barrier_ev": 1.716, "hole_barrier_ev": 1.788, "percent_with_a_gap": 100.0}, "partly_crystallised": false, "strongest_bragg_peak_of_the_cations": 0.363, "closest_pair_across_without_hydrogen": {"atoms": "S–O", "angstrom": 2.86}, "hydrogens_on_no_anion": 0, "quench_ps": 13.8, "structure_from_learned_potential": {"lattice_angstrom": [[11.0, 0.0, 0.0], [-5.5, 9.526, 0.0], [0.0, 0.0, 21.833]], "sites_fractional": [["Mo", 0.1647, 0.6703, 0.0823], ["S", 0.8308, 0.3372, 0.0103], ["S", 0.83, 0.335, 0.152], ["Mo", 0.3303, 0.0031, 0.0818], ["S", 0.9974, 0.6728, 0.0121], ["S", 0.9968, 0.6702, 0.1536], ["Mo", 0.1673, 0.1701, 0.0811], ["S", 0.8312, 0.8353, 0.0102], ["S", 0.8295, 0.8373, 0.1534], ["Mo", 0.332, 0.5031, 0.0818], ["S", 0.9987, 0.1699, 0.0103], ["S", 0.0003, 0.1708, 0.1499], ["Mo", 0.496, 0.8348, 0.0802], ["S", 0.167, 0.5053, 0.0112], ["S", 0.1646, 0.5029, 0.1531], ["Mo", 0.4972, 0.3368, 0.0816], ["S", 0.1641, 0.0023, 0.0105], ["S", 0.1651, 0.0046, 0.1533], ["Mo", 0.664, 0.6696, 0.0816], ["S", 0.3319, 0.3369, 0.0103], ["S", 0.3316, 0.3373, 0.1531], ["Mo", 0.8294, 0.0013, 0.0806], ["S", 0.4979, 0.6687, 0.0097], ["S", 0.4979, 0.6707, 0.1526], ["Mo", 0.6624, 0.1685, 0.0807], ["S", 0.3292, 0.8362, 0.0101], ["S", 0.3321, 0.8372, 0.1529], ["Mo", 0.8297, 0.5036, 0.0819], ["S", 0.496, 0.1695, 0.0101], ["S", 0.4977, 0.1702, 0.1529], ["Mo", 0.9974, 0.8382, 0.0827], ["S", 0.6641, 0.5035, 0.0103], ["S", 0.6633, 0.5033, 0.153], ["Mo", 0.999, 0.3381, 0.081], ["S", 0.663, 0.002, 0.009], ["S", 0.6607, 0.0006, 0.1507], ["O", 0.5991, 0.8847, 0.8142], ["Hf", 0.8395, 0.5167, 0.5627], ["O", 0.9605, 0.4336, 0.5281], ["O", 0.9369, 0.7143, 0.3484], ["O", 0.4344, 0.1105, 0.4337], ["Ti", 0.7659, 0.0418, 0.6418], ["O", 0.2945, 0.0027, 0.6562], ["O", 0.3915, 0.6181, 0.758], ["Hf", 0.4271, 0.311, 0.795], ["Hf", 0.1135, 0.6903, 0.8159], ["O", 0.2092, 0.587, 0.4826], ["O", 0.9092, 0.9153, 0.4338], ["O", 0.3854, 0.428, 0.8645], ["O", 0.5522, 0.1508, 0.6055], ["O", 0.0702, 0.3459, 0.4309], ["Hf", 0.8579, 0.2973, 0.4636], ["O", 0.3924, 0.2692, 0.3005], ["O", 0.7786, 0.7098, 0.7305], ["O", 0.6989, 0.3586, 0.5022], ["O", 0.1771, 0.0471, 0.3934], ["O", 0.2721, 0.2855, 0.6429], ["O", 0.9307, 0.6711, 0.5033], ["Hf", 0.2418, 0.4768, 0.8263], ["O", 0.9309, 0.6628, 0.8369], ["O", 0.1718, 0.3802, 0.5573], ["Hf", 0.1417, 0.5516, 0.5846], ["O", 0.8204, 0.1019, 0.2607], ["Hf", 0.4849, 0.1766, 0.3481], ["Ti", 0.5451, 0.1691, 0.5225], ["O", 0.9874, 0.3919, 0.2862], ["Hf", 0.0352, 0.1201, 0.4014], ["O", 0.6013, 0.3892, 0.8421], ["O", 0.9179, 0.1235, 0.5906], ["O", 0.1764, 0.756, 0.6023], ["O", 0.6782, 0.4417, 0.6297], ["O", 0.6862, 0.6112, 0.3035], ["O", 0.4256, 0.8358, 0.4333], ["Hf", 0.632, 0.9576, 0.4174], ["O", 0.0309, 0.546, 0.8994], ["O", 0.3065, 0.8754, 0.8196], ["O", 0.6828, 0.3236, 0.2982], ["Hf", 0.1129, 0.1621, 0.5888], ["O", 0.3649, 0.7331, 0.5656], ["Hf", 0.5427, 0.4465, 0.4749], ["O", 0.493, 0.1817, 0.7492], ["O", 0.0578, 0.0271, 0.6743], ["Hf", 0.1106, 0.4805, 0.3532], ["Hf", 0.0819, 0.8579, 0.6441], ["O", 0.675, 0.1181, 0.4865], ["O", 0.53, 0.4493, 0.7272], ["O", 0.6622, 0.8369, 0.482], ["Ti", 0.0822, 0.1301, 0.7464], ["Hf", 0.4008, 0.9126, 0.6197], ["O", 0.1438, 0.178, 0.4878], ["O", 0.8983, 0.6938, 0.6206], ["O", 0.8765, 0.4084, 0.3888], ["O", 0.1108, 0.9791, 0.56], ["O", 0.353, 0.3834, 0.4197], ["O", 0.5954, 0.9306, 0.6015], ["O", 0.9596, 0.4909, 0.6328], ["Hf", 0.9648, 0.3897, 0.7084], ["O", 0.9544, 0.012, 0.8005], ["Hf", 0.2509, 0.0601, 0.4815], ["Ti", 0.4252, 0.7905, 0.7894], ["O", 0.6052, 0.0833, 0.3502], ["O", 0.7148, 0.6341, 0.4259], ["O", 0.375, 0.9737, 0.5309], ["Hf", 0.8289, 0.7739, 0.503], ["O", 0.242, 0.113, 0.7862], ["O", 0.3148, 0.9735, 0.3107], ["O", 0.1131, 0.803, 0.734], ["O", 0.5059, 0.6139, 0.6346], ["O", 0.8007, 0.4209, 0.7412], ["O", 0.7491, 0.9331, 0.703], ["O", 0.0005, 0.23, 0.7219], ["O", 0.7691, 0.2052, 0.6759], ["O", 0.5824, 0.3705, 0.3955], ["O", 0.6702, 0.5806, 0.5417], ["Hf", 0.5536, 0.7385, 0.5564], ["O", 0.1416, 0.2707, 0.3334], ["Hf", 0.3086, 0.9887, 0.7484], ["Hf", 0.7435, 0.5623, 0.8007], ["O", 0.7568, 0.8117, 0.5894], ["Ti", 0.2425, 0.4297, 0.4825], ["O", 0.2936, 0.6662, 0.8545], ["O", 0.183, 0.4939, 0.6652], ["O", 0.4231, 0.2527, 0.5192], ["O", 0.6386, 0.8396, 0.352], ["O", 0.4177, 0.8805, 0.7131], ["O", 0.9412, 0.9818, 0.3214], ["O", 0.0881, 0.5133, 0.7776], ["Ti", 0.3275, 0.3677, 0.3364], ["Hf", 0.1378, 0.839, 0.3647], ["Hf", 0.8005, 0.2321, 0.3161], ["O", 0.8457, 0.1377, 0.3969], ["O", 0.1766, 0.8455, 0.4542], ["Ti", 0.2963, 0.7862, 0.4874], ["Hf", 0.7599, 0.857, 0.7867], ["O", 0.079, 0.3429, 0.8776], ["O", 0.2524, 0.339, 0.764], ["Hf", 0.7539, 0.5055, 0.3494], ["Hf", 0.6402, 0.2845, 0.6862], ["Hf", 0.6996, 0.6352, 0.6489], ["O", 0.6935, 0.6909, 0.8409], ["O", 0.1679, 0.6784, 0.3526], ["O", 0.4339, 0.5489, 0.505], ["O", 0.3195, 0.541, 0.3227], ["Hf", 0.7826, 0.7871, 0.3543], ["Hf", 0.3485, 0.4657, 0.6863], ["H", 0.8934, 0.1476, 0.2301], ["H", 0.9042, 0.0236, 0.2921], ["H", 0.348, 0.9261, 0.2841], ["H", 0.3971, 0.6364, 0.3268], ["H", 0.4677, 0.4875, 0.8886], ["H", 0.0583, 0.2655, 0.9042], ["H", 0.9336, 0.5213, 0.9016], ["H", 0.0349, 0.4572, 0.8979]]}, "structure_after_r2scan": {"lattice_angstrom": [[11.0, 0.0, 0.0], [-5.5, 9.526, 0.0], [0.0, 0.0, 21.833]], "sites_fractional": [["Mo", 0.1826, 0.681, 0.0865], ["S", 0.8489, 0.3479, 0.0145], ["S", 0.8494, 0.3458, 0.1571], ["Mo", 0.3494, 0.0137, 0.0861], ["S", 0.0157, 0.6836, 0.0165], ["S", 0.0161, 0.6812, 0.1588], ["Mo", 0.1853, 0.1812, 0.0851], ["S", 0.8497, 0.8467, 0.0147], ["S", 0.8479, 0.8482, 0.1583], ["Mo", 0.3498, 0.5141, 0.0856], ["S", 0.0168, 0.1804, 0.014], ["S", 0.0194, 0.1816, 0.1547], ["Mo", 0.5152, 0.8463, 0.0846], ["S", 0.1845, 0.5161, 0.0147], ["S", 0.183, 0.5137, 0.1576], ["Mo", 0.5169, 0.3476, 0.0862], ["S", 0.1825, 0.0126, 0.0145], ["S", 0.1844, 0.0159, 0.1581], ["Mo", 0.683, 0.6805, 0.0862], ["S", 0.3514, 0.348, 0.0139], ["S", 0.3498, 0.3482, 0.1573], ["Mo", 0.8484, 0.0132, 0.0853], ["S", 0.5168, 0.6795, 0.0137], ["S", 0.5157, 0.6809, 0.1572], ["Mo", 0.6822, 0.1796, 0.0855], ["S", 0.3476, 0.8466, 0.014], ["S", 0.3506, 0.8473, 0.1575], ["Mo", 0.8492, 0.5143, 0.0867], ["S", 0.5156, 0.1804, 0.0143], ["S", 0.5164, 0.18, 0.1576], ["Mo", 0.0159, 0.8488, 0.0874], ["S", 0.6836, 0.5143, 0.0146], ["S", 0.6824, 0.5138, 0.1581], ["Mo", 0.0171, 0.3486, 0.0852], ["S", 0.6822, 0.0134, 0.0133], ["S", 0.6799, 0.011, 0.156], ["O", 0.5853, 0.8743, 0.8138], ["Hf", 0.8316, 0.5218, 0.5593], ["O", 0.9674, 0.458, 0.5214], ["O", 0.9337, 0.7047, 0.3479], ["O", 0.4308, 0.1001, 0.4329], ["Ti", 0.7452, 0.0122, 0.636], ["O", 0.2736, 0.9959, 0.6532], ["O", 0.3745, 0.6146, 0.753], ["Hf", 0.4172, 0.3092, 0.7906], ["Hf", 0.105, 0.6854, 0.8173], ["O", 0.2231, 0.5752, 0.4535], ["O", 0.9146, 0.9175, 0.4367], ["O", 0.386, 0.4394, 0.8571], ["O", 0.5328, 0.1388, 0.6019], ["O", 0.0671, 0.3321, 0.4285], ["Hf", 0.8702, 0.2952, 0.4645], ["O", 0.3923, 0.2567, 0.2962], ["O", 0.7726, 0.7073, 0.728], ["O", 0.6801, 0.3639, 0.5064], ["O", 0.1788, 0.0442, 0.39], ["O", 0.2609, 0.2816, 0.6385], ["O", 0.9198, 0.6773, 0.5012], ["Hf", 0.2288, 0.472, 0.8226], ["O", 0.9176, 0.6491, 0.8363], ["O", 0.1539, 0.3762, 0.5539], ["Hf", 0.1268, 0.5438, 0.5874], ["O", 0.8469, 0.1218, 0.2639], ["Hf", 0.4865, 0.1685, 0.3466], ["Ti", 0.535, 0.1655, 0.5176], ["O", 0.997, 0.4092, 0.3023], ["Hf", 0.0372, 0.1187, 0.3971], ["O", 0.5904, 0.3801, 0.837], ["O", 0.9068, 0.1193, 0.5877], ["O", 0.1588, 0.7439, 0.6099], ["O", 0.6678, 0.4386, 0.6278], ["O", 0.6828, 0.6097, 0.3028], ["O", 0.437, 0.846, 0.4362], ["Hf", 0.6431, 0.9612, 0.4173], ["O", 0.0298, 0.5492, 0.9024], ["O", 0.2987, 0.8741, 0.8173], ["O", 0.6822, 0.3195, 0.2963], ["Hf", 0.1001, 0.1577, 0.5853], ["O", 0.3371, 0.7146, 0.5554], ["Hf", 0.5477, 0.451, 0.4729], ["O", 0.481, 0.181, 0.7411], ["O", 0.0435, 0.0246, 0.674], ["Hf", 0.1527, 0.4998, 0.3571], ["Hf", 0.0626, 0.849, 0.6493], ["O", 0.6782, 0.1271, 0.4864], ["O", 0.5175, 0.4537, 0.7238], ["O", 0.6732, 0.843, 0.4849], ["Ti", 0.0686, 0.1224, 0.748], ["Hf", 0.3769, 0.9027, 0.6139], ["O", 0.1441, 0.1769, 0.4872], ["O", 0.8809, 0.6964, 0.6166], ["O", 0.8408, 0.3865, 0.397], ["O", 0.0659, 0.9573, 0.5562], ["O", 0.3533, 0.3803, 0.4176], ["O", 0.5684, 0.9144, 0.5983], ["O", 0.9399, 0.4781, 0.6307], ["Hf", 0.9454, 0.3768, 0.7077], ["O", 0.9428, 0.9979, 0.8013], ["Hf", 0.2446, 0.0499, 0.4779], ["Ti", 0.4139, 0.7877, 0.7858], ["O", 0.6108, 0.0809, 0.35], ["O", 0.7024, 0.6153, 0.4225], ["O", 0.3526, 0.9628, 0.5286], ["Hf", 0.8531, 0.8083, 0.517], ["O", 0.2338, 0.1097, 0.7847], ["O", 0.3201, 0.9696, 0.3087], ["O", 0.099, 0.801, 0.7356], ["O", 0.4883, 0.6101, 0.6323], ["O", 0.7843, 0.4092, 0.7376], ["O", 0.728, 0.9282, 0.7058], ["O", 0.9848, 0.2231, 0.7295], ["O", 0.7584, 0.192, 0.6697], ["O", 0.5672, 0.3594, 0.3926], ["O", 0.6664, 0.6033, 0.543], ["Hf", 0.543, 0.7305, 0.5523], ["O", 0.1566, 0.2779, 0.331], ["Hf", 0.3017, 0.9867, 0.7456], ["Hf", 0.7348, 0.5533, 0.7969], ["O", 0.7418, 0.8247, 0.5986], ["Ti", 0.2401, 0.4121, 0.4799], ["O", 0.2826, 0.6618, 0.8509], ["O", 0.1609, 0.4769, 0.6655], ["O", 0.4104, 0.2425, 0.5146], ["O", 0.6389, 0.8345, 0.354], ["O", 0.4055, 0.8796, 0.7099], ["O", 0.9393, 0.9746, 0.3222], ["O", 0.0709, 0.5083, 0.7766], ["Ti", 0.3426, 0.3658, 0.3328], ["Hf", 0.1339, 0.836, 0.3591], ["Hf", 0.8078, 0.2411, 0.3198], ["O", 0.8483, 0.1323, 0.3981], ["O", 0.1699, 0.8357, 0.4483], ["Ti", 0.2859, 0.7666, 0.4756], ["Hf", 0.7471, 0.8474, 0.7863], ["O", 0.0797, 0.3445, 0.8802], ["O", 0.2404, 0.333, 0.761], ["Hf", 0.7454, 0.4984, 0.3488], ["Hf", 0.6296, 0.2706, 0.6777], ["Hf", 0.6781, 0.6246, 0.6484], ["O", 0.6761, 0.6762, 0.8373], ["O", 0.1873, 0.6911, 0.3495], ["O", 0.4246, 0.5373, 0.5059], ["O", 0.346, 0.5473, 0.3173], ["Hf", 0.7799, 0.7777, 0.3584], ["Hf", 0.335, 0.4586, 0.6838], ["H", 0.9349, 0.1749, 0.242], ["H", 0.901, 0.0165, 0.2931], ["H", 0.3563, 0.9158, 0.2887], ["H", 0.4303, 0.6394, 0.3199], ["H", 0.4763, 0.5111, 0.8731], ["H", 0.0537, 0.2675, 0.9081], ["H", 0.9322, 0.524, 0.9048], ["H", 0.0347, 0.4609, 0.9027]]}, "definitions": "The barrier for holes is the channel's valence edge less the insulator's, and that for electrons is the insulator's conduction edge less the channel's. By our own rule, the glass's valence edge passes over one filled level for every 20 anions, which in oxides usually puts it 0.2 to 0.7 eV under the highest, and with nitrogen can put it further. Its conduction edge passes over up to as many empty levels that are spread over fewer than ten atoms.", "run_times": ["r²SCAN and HSE06 on the channel in our DFT code, 2 runs (3 to 12 atoms): 8 to 30 s each on 16 vCPUs (AMD EPYC, Intel Xeon).", "melt, quench and vibrations of the glass with PET-MAD, 6 runs (105 atoms): 1,038 to 2,885 s each on 4 vCPUs (AMD EPYC, Intel Xeon).", "r²SCAN relaxation of the glass in our DFT code, 6 runs (105 atoms): 262 to 854 s each on 16 vCPUs (AMD EPYC, Intel Xeon).", "levels of the glass in our DFT code, once with HSE06 and twice with dielectric-dependent PBE0, 6 runs (105 atoms): 416 to 771 s each on 16 vCPUs (AMD EPYC, Intel Xeon).", "melt and quench of the film with PET-MAD, 16 runs (117 atoms): 1,261 to 2,644 s each on 4 vCPUs (AMD EPYC).", "relaxation of the sheet on the film with PET-MAD and D3, 16 runs (153 atoms): 411 to 846 s each on 4 vCPUs (AMD EPYC).", "r²SCAN+rVV10 relaxation of the stack in our DFT code, 16 runs (153 atoms): 72 to 217 s each on 16 vCPUs (AMD EPYC, Intel Xeon)."]}